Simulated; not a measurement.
{"material": "Fm-3m TaC(100) on P4/mmm TiAlN₂(001) [rock salt (100)]", "family": "joints between two conductors", "design": {"substrate": "TiAlN2", "film": "TaC", "fit": 1}, "method": "One abrupt interface between two stoichiometric slabs in vacuum, at 0 K, with the film strained to the substrate. Indices are on the axes of each space group's standard setting. Each crystal was relaxed beforehand in r²SCAN+rVV10 in VASP. The learned potential PET-MAD ranked its faces and endings, and with D3 chose the arrangement, and but for magnetic metals and some other magnets set the film's thinning and inner displacements and each slab's far face, which DFT holds as they are. r²SCAN+rVV10 in our DFT code (PAW, 480 eV, dipole correction) relaxed up to 6 Å on each side of the interface, and the same atoms of each slab alone, for up to three pairs of endings. The values are those of the pair with the highest work of separation less the cost of its two cuts, which is the potential's less what the bare slabs gain in DFT.", "check_against_measurements": {"summary": "The works were compared with published values for 30 pairs. The 6 pairs of solid elements, whose values rest on estimated surface energies, were 0.27 J/m² off (root mean square), but the 24 of a metal on a carbide, nitride or boride, mostly measured as liquid drops and then raised by 28% (the median by which the solid metals' calculated surface energies exceed their liquids' measured surface tensions), were 1.3 J/m² too high on average, and their differences hardly beat predicting none (1.15 against 1.26 J/m²). The work functions of 41 faces, nearly all of elements, were 0.31 eV off, and 0.11 eV too low on average. Works between other compounds, and the distance, are unchecked. About a fifth of the library was added after this comparison: most of its magnets, ordered alloys and semimetals, every crystal of over 24 atoms, and those with Pr, Nd or a noble gas.", "properties": {"work of separation": {"bar": "missed, with an error in a change of 1.18 J/m², against a bar of 0.45 and 1.44 for predicting no change", "least_change_taken_as_resolved": "1.45 J/m²"}, "contact potential": {"bar": "missed, with an error in a change of 0.41 eV, against a bar of 0.30 and 0.82 for predicting no change", "least_change_taken_as_resolved": "0.45 eV"}}}, "warnings": ["Under this face, TiAlN₂'s ordered cell has planes with unlike shares of Al and Ti, where a random alloy's are alike. So its bare levels and the values belong to this ordering and ending, and needn't be the alloy's.", "TiAlN₂ is a small ordered cell, which stands for a crystal whose mixed atoms are usually disordered.", "Nothing tests how far the two crystals would react in time, or whether this interface could be grown. Other faces, endings or oxygen contents can give very different values."], "substrate": {"formula": "TiAlN2", "space_group": "P4/mmm", "lattice_lengths_A": [2.923, 2.923, 4.207], "face": "(001)", "cells_in_the_ending": 1, "outer_planes_before_relaxing": "TiN, AlN at 2.1 Å", "on_the_relaxed_bare_face": "each element's outermost atom lies at a depth of 0.0 Å for N, 0.0 Å for Ti and 2.1 Å for Al", "bare_work_function_eV": 1.65}, "film": {"formula": "TaC", "space_group": "Fm-3m", "lattice_lengths_A": [4.455, 4.455, 4.455], "face": "(100)", "cells_in_the_ending": 1, "outer_planes_before_relaxing": "TaC, TaC at 2.2 Å", "on_the_relaxed_bare_face": "each element's outermost atom lies at a depth of 0.0 Å for C and 0.2 Å for Ta", "note": "The lattice lengths are the unstrained crystal's, and the bare levels the strained film's.", "bare_work_function_eV": 3.81}, "fit": "4 cells of TaC(100) on 5 of TiAlN₂(001), with [01-1] along [120], in 42.7 Å² and 108 atoms; the film is strained by +3.8% and +3.8% in the plane and −0.9% along its normal", "values": {"work_of_separation_J_per_m2": 2.03, "shortest_distance_across_A": 2.11, "contact_potential_eV": 2.17}, "standard_errors": {}, "definitions": {"work_of_separation_J_per_m2": "The energy to part the interface into two relaxed slabs, with the film still strained.", "shortest_distance_across_A": "The shortest distance between an atom of the substrate and one of the film.", "contact_potential_eV": "The film's work function less the substrate's, on the bare faces that join."}, "search": ["the learned potential PET-MAD, with D3's dispersion, relaxed 32 placings of 2 pairs of endings, and has a work of separation of 1.88 J/m² for this one", "TiAlN₂ ends, before relaxing and in one cell of its face, in TiN, AlN at 2.1 Å", "TaC ends, before relaxing and in one cell of its face, in TaC, TaC at 2.2 Å", "TiAlN₂'s indices are on its ordered cell's axes, and its (001) is the (100) face of its parent rock salt"], "other_endings": ["in the same DFT with TiAlN₂ ending in AlN, TiN at 2.1 Å, which ranks 0.64 J/m² behind: contact potential +1.23 eV and work of separation 1.38 J/m², with a bare work function of 2.58 eV for TiAlN₂ and C–Al nearest across (its joined cell's furthest atom, of Al, moved 0.89 Å)"], "bonding": "shortest distance across 2.11 Å (C–Ti, the film's atom first); contacts within 1.17 times their covalent radii and 0.7 Å of both atoms' shortest: C–Ti 11.7 per nm² at 2.11–2.73 Å, Ta–Ti 18.7 per nm² at 2.82–3.31 Å", "structure": {"cell_A": [[2.923, 5.847, 0.0], [-5.847, 2.923, 0.0], [0.0, 0.0, 38.4]], "symbols": "Al N Ti N Al N Ti N Al N Ti N Al N Ti N Al N Ti N Al N Ti N Al N Ti N Al N Ti N Al N Ti N Al N Ti N Al N Ti N Al N Ti N Al N Ti N Al N Ti N Al N Ti N Ta C Ta C Ta C Ta C Ta C Ta C Ta C Ta C Ta C Ta C Ta C Ta C Ta C Ta C Ta C Ta C Ta C Ta C Ta C Ta C Ta C Ta C Ta C Ta C", "substrate_atoms": 60, "positions_from_the_learned_potential_A": [[-2.92, 2.93, 7.25], [-1.47, 4.39, 7.16], [-1.46, 4.38, 9.32], [-2.92, 2.92, 9.33], [-2.92, 2.92, 11.4], [-1.46, 4.39, 11.4], [-1.47, 4.39, 13.5], [-2.92, 2.92, 13.46], [-2.93, 2.9, 15.61], [-1.48, 4.39, 15.55], [-1.51, 4.31, 17.71], [-2.92, 2.88, 17.56], [-2.92, 5.85, 7.25], [-1.47, 7.31, 7.16], [-1.46, 7.31, 9.32], [-2.92, 5.85, 9.33], [-2.92, 5.85, 11.4], [-1.46, 7.31, 11.4], [-1.46, 7.31, 13.5], [-2.93, 5.85, 13.46], [-2.91, 5.87, 15.6], [-1.46, 7.31, 15.53], [-1.46, 7.3, 17.95], [-2.92, 5.88, 17.55], [-0.0, 0.0, 7.25], [-4.39, 4.39, 7.16], [-4.39, 4.38, 9.32], [2.92, 5.85, 9.33], [0.0, 0.0, 11.4], [-4.39, 4.39, 11.4], [-4.38, 4.38, 13.5], [-5.84, 2.92, 13.46], [-5.82, 2.91, 15.61], [-4.37, 4.38, 15.55], [-4.33, 4.45, 17.72], [-5.81, 2.92, 17.56], [-0.0, 2.93, 7.25], [1.46, 4.39, 7.16], [1.46, 4.38, 9.32], [-0.0, 2.92, 9.33], [0.0, 2.92, 11.4], [1.46, 4.39, 11.4], [1.47, 4.39, 13.5], [0.0, 2.92, 13.47], [0.0, 2.92, 15.54], [1.47, 4.4, 15.55], [1.39, 4.43, 17.71], [0.0, 2.92, 17.42], [-0.0, 5.85, 7.25], [-1.47, 1.46, 7.16], [-1.46, 1.46, 9.32], [-0.0, 5.85, 9.33], [0.0, 5.85, 11.4], [-1.46, 1.46, 11.4], [-1.47, 1.45, 13.5], [-0.0, 5.84, 13.46], [-0.02, 5.86, 15.6], [-1.47, 1.44, 15.55], [-1.39, 1.41, 17.72], [-0.03, 5.85, 17.54], [-0.02, 2.91, 31.04], [-0.75, 5.1, 31.24], [-2.21, 2.18, 28.93], [-0.02, 2.91, 29.0], [-0.02, 2.91, 26.78], [-5.14, 3.64, 26.78], [-2.21, 2.17, 24.57], [-0.02, 2.91, 24.58], [-0.03, 2.9, 22.37], [-2.22, 2.18, 22.37], [-2.26, 2.35, 20.29], [-0.02, 2.92, 20.14], [1.44, 5.84, 31.04], [-2.21, 2.18, 31.24], [-0.75, 5.1, 28.93], [1.44, 5.83, 29.0], [1.44, 5.83, 26.78], [-3.67, 6.56, 26.78], [-0.77, 5.09, 24.57], [1.44, 5.84, 24.58], [1.46, 5.85, 22.4], [-0.75, 5.11, 22.38], [-0.59, 5.15, 20.3], [1.44, 5.83, 20.07], [-2.94, 4.37, 31.04], [-3.67, 6.56, 31.24], [-5.14, 3.64, 28.93], [-2.94, 4.37, 29.0], [-2.94, 4.37, 26.78], [-2.21, 2.18, 26.78], [-5.11, 3.64, 24.57], [-2.95, 4.37, 24.58], [-2.96, 4.36, 22.4], [-5.14, 3.64, 22.37], [-5.3, 3.6, 20.28], [-2.94, 4.38, 20.07], [-1.48, 7.3, 31.04], [-5.13, 3.64, 31.24], [-3.67, 6.56, 28.93], [-1.48, 7.29, 29.0], [-1.48, 7.3, 26.78], [-0.75, 5.1, 26.78], [-3.7, 6.58, 24.57], [-1.49, 7.29, 24.57], [-1.48, 7.31, 22.36], [-3.67, 6.56, 22.38], [-3.63, 6.41, 20.3], [-1.48, 7.3, 20.1]], "relaxed_positions_A": [[-2.92, 2.93, 7.25], [-1.47, 4.39, 7.16], [-1.46, 4.38, 9.32], [-2.92, 2.92, 9.33], [-2.92, 2.92, 11.4], [-1.46, 4.39, 11.4], [-1.47, 4.39, 13.51], [-2.92, 2.92, 13.46], [-2.94, 2.89, 15.65], [-1.47, 4.39, 15.57], [-1.52, 4.31, 17.8], [-2.92, 2.88, 17.61], [-2.92, 5.85, 7.25], [-1.47, 7.31, 7.16], [-1.46, 7.31, 9.32], [-2.92, 5.85, 9.33], [-2.92, 5.85, 11.4], [-1.46, 7.31, 11.4], [-1.46, 7.31, 13.5], [-2.93, 5.85, 13.47], [-2.92, 5.88, 15.65], [-1.46, 7.31, 15.54], [-1.47, 7.3, 18.06], [-2.92, 5.89, 17.59], [-0.0, 0.0, 7.25], [-4.39, 4.39, 7.16], [-4.39, 4.38, 9.32], [2.92, 5.85, 9.33], [0.0, 0.0, 11.4], [-4.39, 4.39, 11.4], [-4.38, 4.38, 13.51], [-5.84, 2.93, 13.46], [-5.82, 2.91, 15.66], [-4.37, 4.37, 15.57], [-4.33, 4.46, 17.84], [-5.81, 2.92, 17.61], [-0.0, 2.93, 7.25], [1.46, 4.39, 7.16], [1.46, 4.38, 9.32], [-0.0, 2.92, 9.33], [0.0, 2.92, 11.4], [1.46, 4.39, 11.4], [1.47, 4.39, 13.51], [0.0, 2.92, 13.49], [0.0, 2.92, 15.6], [1.47, 4.4, 15.57], [1.39, 4.45, 17.83], [0.0, 2.92, 17.48], [-0.0, 5.85, 7.25], [-1.47, 1.46, 7.16], [-1.46, 1.46, 9.32], [-0.0, 5.85, 9.33], [0.0, 5.85, 11.4], [-1.46, 1.46, 11.4], [-1.47, 1.45, 13.51], [-0.0, 5.84, 13.47], [-0.03, 5.86, 15.65], [-1.47, 1.45, 15.57], [-1.39, 1.41, 17.82], [-0.04, 5.85, 17.59], [-0.03, 2.9, 31.09], [-0.76, 5.09, 31.29], [-2.23, 2.17, 28.99], [-0.03, 2.9, 29.05], [-0.03, 2.9, 26.83], [-5.15, 3.63, 26.83], [-2.27, 2.19, 24.61], [-0.03, 2.9, 24.63], [-0.03, 2.91, 22.44], [-2.22, 2.18, 22.44], [-2.27, 2.33, 20.35], [-0.04, 2.9, 20.21], [1.43, 5.83, 31.09], [-2.22, 2.17, 31.29], [-0.76, 5.1, 28.99], [1.43, 5.82, 29.05], [1.43, 5.83, 26.83], [-3.69, 6.56, 26.83], [-0.75, 5.13, 24.61], [1.43, 5.83, 24.63], [1.43, 5.82, 22.43], [-0.76, 5.09, 22.44], [-0.61, 5.13, 20.35], [1.43, 5.82, 20.11], [-2.95, 4.37, 31.09], [-3.69, 6.56, 31.29], [-5.15, 3.63, 28.99], [-2.96, 4.36, 29.05], [-2.96, 4.36, 26.83], [-2.23, 2.17, 26.83], [-5.17, 3.6, 24.61], [-2.96, 4.36, 24.63], [-2.95, 4.36, 22.43], [-5.16, 3.64, 22.44], [-5.3, 3.59, 20.35], [-2.97, 4.37, 20.11], [-1.49, 7.29, 31.09], [-5.15, 3.63, 31.29], [-3.69, 6.56, 28.99], [-1.49, 7.29, 29.05], [-1.5, 7.29, 26.83], [-0.76, 5.1, 26.83], [-3.65, 6.55, 24.61], [-1.5, 7.29, 24.63], [-1.49, 7.29, 22.43], [-3.69, 6.55, 22.44], [-3.65, 6.41, 20.35], [-1.49, 7.29, 20.17]], "largest_force_eV_per_A": 0.077}, "run_times": ["structure search with the learned potential PET-MAD and D3 (108 atoms): 119 s on 16 vCPUs (Intel Xeon).", "r²SCAN+rVV10 relaxation of a slab in our DFT code, 5 runs (48 to 108 atoms): 63 to 700 s each on 16 vCPUs (AMD EPYC).", "r²SCAN+rVV10 single point of a slab in our DFT code, 5 runs (48 to 108 atoms): 38 to 401 s each on 16 vCPUs (AMD EPYC)."]}